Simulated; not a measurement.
{"formula": "Cr2S3", "space_group": "R-3", "property": "surface energy and band edges", "of": {"face": "(1 0 -1 0)", "termination": "Cr2S3, with Cr2S3 at 1.72 Å beneath it as cut"}, "method": {"name": "r²SCAN on a slab, with HSE06 for the band edges that are marked so", "program": "dft"}, "notes": ["The cut breaks 16.0 Cr–S (2.39 to 2.41 Å) bonds per nm², for the two new faces together.", "The slab is bare and stoichiometric. A learned potential (PET-OMat) chose its cut and starting positions, from which r²SCAN relaxed it, with its middle held.", "The remaining notes are on the crystal's structure and ground state.", "r²SCAN can choose the wrong magnetic order, or give one to a crystal that really has none."], "caution": "Some of these results are doubtful; see the notes after them.", "structure": {"cell": {"a": 5.958, "c": 16.806}, "sites": [["Cr", "3a", 0, 0, 0], ["Cr", "3b", 0, 0, 0.5], ["Cr", "6c", 0, 0, 0.1735], ["S", "18f", 0.0058, 0.3247, 0.0867]], "relaxed_in": "r²SCAN", "starting_structure": "a calculated one from the Materials Project", "slab": {"atoms": 90, "thickness_A": 15.5, "surface_cell": {"a": 5.96, "b": 16.81, "gamma": 90.0}}}, "values": {"surface_energy_J_per_m2": null, "ionisation_energy_eV": null, "electron_affinity_eV": null}, "ground_state": {"method": "r²SCAN", "program": "dft", "energy_above_hull_meV_per_atom": 0, "magnetic_order": "ferrimagnetic", "kind_of_order_is_decided_in_this_method": false}, "notes_on_the_results": {"notes": ["The slab, or the cell that it's set against, may not have kept the crystal's state of spins and orbitals, since the slab has under a quarter of that cell's gap. So its figures are unreliable, and none is given as a value.", "The remaining notes are on the crystal's structure and ground state.", "The magnetic order is undecided, since the runs disagree on how the lowest states rank. Its opposed Cr moments are equal, as in an antiferromagnet, and it counts as ferrimagnetic only because no symmetry relates their sites.", "Against the structure on which the magnetic orders were first compared, the lowest one's relaxation strains the crystal by up to 1.0% and shifts atoms by up to 0.08 Å.", "Without a U, the gap in r²SCAN of a compound with moments on an open d shell can be several times too narrow."], "on_the_method": {"known_error": "None applies, since it gives no value."}}, "run_times": {"this_property": ["The learned potential PET-OMat, first guess at the structure, which DFT may not use (10 atoms): 12 s on 4 vCPUs (AMD EPYC).", "The learned potential PET-OMat, screening and relaxations of candidate slabs, 3 runs (at most 96 atoms): from 63 s (1 face) to 6.5 min (14 faces) on 16 vCPUs (AMD EPYC), summing to 9.0 min.", "r²SCAN relaxation in a fixed cell, 7 runs (spin-polarised, cell with vacuum): from 62 s (60 atoms, 9 k-points, 5 steps) to 6.0 min (90 atoms, 21 k-points, 6 steps) on 16 vCPUs, summing to 17 min.", "r²SCAN single point, 9 runs (spin-polarised): from 11 s (20 atoms, 90 k-points) to 2.7 min (60 atoms, 40 k-points, cell with vacuum) on 16 vCPUs (AMD EPYC), summing to 10 min.", "r²SCAN single point (10 atoms, 204 k-points, spin-polarised): 27 s on 4 vCPUs (AMD EPYC).", "r²SCAN single point with band energies, 2 runs (spin-polarised, cell with vacuum): 2.3 min (60 atoms, 15 k-points, bands at 22 k-points) and 3.2 min (90 atoms, 12 k-points, bands at 17 k-points) on 16 vCPUs (AMD EPYC).", "r²SCAN single point with band energies, 2 runs (10 atoms, bands at 1 k-point, spin-polarised): 7 s (50 k-points) and 14 s (100 k-points) on 4 vCPUs (AMD EPYC).", "HSE06 single point with band energies (10 atoms, 50 k-points, bands at 3 k-points, spin-polarised): 27 s on 16 vCPUs (AMD EPYC).", "HSE06 single point, 3 runs (spin-polarised, cell with vacuum): from 3.6 min (40 atoms, 6 k-points) to 15 min (60 atoms, 8 k-points) on 16 vCPUs (AMD EPYC), summing to 24 min.", "r²SCAN single point, 2 runs (spin-polarised, cell with vacuum): 50 s (60 atoms, 8 k-points) and 4.7 min (90 atoms, 40 k-points) on 16 vCPUs (AMD EPYC).", "r²SCAN single point with band energies (90 atoms, 40 k-points, bands at 22 k-points, spin-polarised, cell with vacuum): 7.4 min on 16 vCPUs (AMD EPYC).", "Together these used 21 vCPU-hours.", "These runs were for 3 cuts of its faces together."]}}